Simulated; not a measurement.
{"formula": "K2CuAl3F12", "space_group": "R-3m", "property": "orbital make-up of the electronic states", "method": {"name": "r²SCAN, with Löwdin's projections of the states", "program": "our DFT code", "known_error": "In our tests on 61 crystals, our DFT code and VASP agreed within 0.05 eV on a centre and 1 point on a share nine times in ten, but another choice of orbitals often changes a share by 10 to 60% of itself, and typically moves a centre by 0.1 eV, or by 0.3 for an early metal's d and 0.7 for a metal's p."}, "notes": ["Our DFT code projects the states on free atoms' orbitals, made orthogonal by Löwdin's method, and our own script averages over energy, so counts and shares are approximate.", "A shell's centre is the mean energy of the middle 80% of its filled states, over all its element's atoms, and its marks are the means around their 10% and 90% points. Its count includes its share of the bonds, so a formally empty shell has one too.", "Energies are from the valence-band top, and states are counted down to −12 eV, or −17 for K 3p. A shell may have gaps between its marks, so its centre is a mean and needn't be a level. Weight in a distant band can pull a mark far out, and the centre too.", "The shares of the highest filled and the lowest empty state are means over any states that are degenerate with them. Those within 0.3 eV can differ, since a flatter band nearby can outweigh that state.", "The remaining notes are on the crystal's structure and ground state.", "r²SCAN puts Cu's and Ag's filled d levels too high, so such a compound's gap is typically 1 to 2 eV too narrow, and can close."], "caution": "Some of these results are doubtful; see the notes after them.", "values": {"filled_shells": {"K 3p": {"electrons_per_atom": 6.0, "centre_eV": -15.1, "lower_mark_eV": -15.1, "upper_mark_eV": -15.1}, "Cu 3d": {"electrons_per_atom": 9.9, "centre_eV": -0.31, "lower_mark_eV": -0.7, "upper_mark_eV": 0.0}, "Al 3p": {"electrons_per_atom": 0.5, "centre_eV": -9.04, "lower_mark_eV": -10.6, "upper_mark_eV": -6.8}, "F 2p": {"electrons_per_atom": 5.7, "centre_eV": -7.36, "lower_mark_eV": -9.8, "upper_mark_eV": -5.8}}, "shares_within_0.3_eV_of_the_valence_band_top_percent": {"Cu 3d": 94, "F 2p": 5, "the rest": 1}, "shares_within_0.3_eV_of_the_conduction_band_bottom_percent": {"F 2p": 3, "Al 3p": 1, "Cu 3d": 1, "the rest": 95}, "shares_of_the_highest_filled_state_percent": {"Cu 3d": 94, "F 2p": 5, "the rest": 1}, "shares_of_the_lowest_empty_state_percent": {"F 2p": 1, "Cu 3d": 1, "the rest": 98}}, "structure": {"cell": {"a": 6.977, "c": 16.886}, "sites": [["K", "6c", 0, 0, 0.3743], ["Cu", "3a", 0, 0, 0], ["Al", "9d", 0.5, 0, 0.5], ["F", "18h", 0.1263, 0.8737, 0.1668], ["F", "18h", 0.1667, 0.8333, 0.9377]], "relaxed_in": "r²SCAN", "starting_structure": "a calculated one from the Alexandria database"}, "ground_state": {"method": "r²SCAN", "program": "our DFT code", "energy_above_hull_meV_per_atom": 64, "magnetic_order": "none"}, "notes_on_the_results": {"notes": ["What a shell has below the lowest energy that is counted, as in the 2s bands of N, O and F, is left out, so its count can be short. That limit may run through a band here, so the marks and centres of Al 3p may depend on it.", "The highest energy at which K 3p holds most of the states is −15.06 eV, and the next band begins 3.40 eV above that.", "The rest of the states lies in shells that aren't named, such as most elements' outer s, or in no orbital, as between the atoms. At the conduction-band bottom it is so large that the named shells are a poor description. Most metals' empty p shells aren't projected on, so their neighbours' counts and shares take in part of that weight."]}, "run_times": {"this_property": ["Our DFT code, r²SCAN single point with density of states (18 atoms, 5×5×5 k-mesh, 10×10×10 k-mesh for the density of states): 21 s on 16 vCPUs (Intel Xeon)."]}}